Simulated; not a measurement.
{"formula": "AgInMo2O8", "space_group": "P-3m1", "property": "band gap under pressure", "method": {"name": "r²SCAN, from cells of slightly less and more volume with the shape and atoms relaxed, at 0 K", "program": "dft", "known_error": "In our tests of r²SCAN on nine mostly stiff crystals without moments, the gap's dE/d ln V was on average 1.0 eV from the measured one and its dE/dP 7 meV per GPa, though a soft crystal's error per GPa can be many times that."}, "notes": ["The remaining notes are on the crystal's structure and ground state.", "r²SCAN puts Cu's and Ag's filled d levels too high, so such a compound's gap is typically 0.8 to 1.5 eV too narrow, and can close."], "caution": "Some of these results are doubtful; see the notes after them.", "structure": {"cell": {"a": 5.83, "c": 6.509}, "sites": [["Ag", "1a", 0, 0, 0], ["In", "1b", 0, 0, 0.5], ["Mo", "2d", "1/3", "2/3", 0.21], ["O", "2d", "1/3", "2/3", 0.9472], ["O", "6i", 0.1653, 0.8347, 0.2959]], "relaxed_in": "r²SCAN", "starting_structure": "a calculated one from the Alexandria database"}, "values": {"gap_slope_with_pressure_meV_per_GPa": -66.4, "gap_slope_with_log_volume_eV": 3.88, "least_direct_gap_slope_with_log_volume_eV": 4.09, "hydrostatic_bulk_modulus_GPa": 58.4}, "ground_state": {"method": "r²SCAN", "program": "dft", "energy_above_hull_meV_per_atom": 27, "band_gap_eV": 3.43, "magnetic_order": "none"}, "notes_on_the_results": {"notes": ["With 2% less and more volume (steps of 0.02 in ln V), and the shape and atoms relaxed, the pressure changes by +1.25 and −1.09 GPa, which is a bulk modulus of 58.4 GPa. Each 1% of volume changes a by 0.18% and c by 0.64%.", "The r²SCAN gap changes by −76 meV when squeezed and by +79 meV when stretched, so dE/d ln V is 3.88 eV and dE/dP is −66.4 meV per GPa.", "The least direct gap changes by −80 meV when squeezed and by +83 meV when stretched, so its dE/d ln V is 4.09 eV and its dE/dP is −70.0 meV per GPa.", "A small strain leads to a lower energy, so the structure may be unstable, and these results are for it with its symmetry kept.", "The remaining notes are on the crystal's structure and ground state.", "Another structure of this formula, one from the Materials Project in space group C2, lies 7 meV per atom below the crystal."]}, "run_times": {"this_property": ["r²SCAN relaxation in a fixed cell, 5 runs (12 atoms, 243 k-points): from 6 s (1 step) to 12 s (5 steps) on 16 vCPUs (AMD EPYC), summing to 43 s.", "r²SCAN single point with band energies, 3 runs (12 atoms, 4×4×4 k-mesh, bands at 52 k-points): 13 s each on 4 vCPUs (AMD EPYC), summing to 39 s.", "Together these used 14 vCPU-minutes."]}}